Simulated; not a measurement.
{"formula": "Pr2Te4O11", "space_group": "C2/c", "property": "relaxed structure and ground state", "method": {"name": "PBE", "program": "VASP 6.6.1", "in_general": "The crystal is relaxed with density functional theory in VASP, a plane-wave PAW code, using PBE, a GGA functional, with spin. DFT starts from a learned potential's guess (PET-MAD or PET-OMat) where that lies near the starting structure, and from the starting structure too where the guess goes far. A few collinear magnetic orders are tried wherever a moment survives, and the relaxation keeps the starting symmetry unless such an order lowers it. All this is at 0 K, for perfectly ordered crystals, without zero-point energy, spin–orbit coupling, a Hubbard U or long-range dispersion forces. VASP gives the energies, forces and stresses, and our own optimiser moves the atoms and the cell, with the stress corrected for the finite cutoff.", "caveats": ["Holding 4f in the core can leave false steps in formation energy against La and Lu, which keep it in the valence. We haven't measured them in PBE. A frozen 4f shell overstates the lanthanides' contraction. In our r²SCAN tests against measured cells, insulators' volumes were typically 2% too large with Pr or Nd and 1 to 2% too small with Dy to Tm, against 0.5% too large with Y, La or Lu.", "Pr's filled 4f level can really lie above the anions' bands, and narrow the gap greatly. Pr₂O₃'s measured optical gap is 3.9 eV (quoted by Boust et al., arXiv:2110.00400), while in our test HSE06 gave 5.3 with that shell frozen.", "Our PAW files hold the 4f electrons of Pr in the core, as those of a trivalent ion, so its 4f moments and levels are left out unless a method treats that shell by name."]}, "notes": ["Pr is calculated as trivalent, with its 4f electrons held in the core, so their moment and levels are left out."], "structure": {"cell": {"a": 12.847, "b": 5.333, "c": 16.762, "beta": 104.31}, "sites": [["Pr", "8f", 0.1178, 0.2486, 0.038], ["Te", "8f", 0.117, 0.2219, 0.6986], ["Te", "8f", 0.1345, 0.2192, 0.3753], ["O", "4e", 0, 0.6513, 0.25], ["O", "8f", 0.0241, 0.0882, 0.6003], ["O", "8f", 0.0725, 0.3815, 0.4532], ["O", "8f", 0.1463, 0.4539, 0.1694], ["O", "8f", 0.2084, 0.038, 0.9453], ["O", "8f", 0.2537, 0.4334, 0.3739]], "relaxed_in": "PBE", "starting_structure": "a measured one from the Crystallography Open Database", "before_relaxation": {"space_group": "C2/c", "cell": {"a": 12.688, "b": 5.236, "c": 16.292, "beta": 106.05}, "sites": [["Pr", "8f", 0.1189, 0.2442, 0.0376], ["Te", "8f", 0.1198, 0.2296, 0.703], ["Te", "8f", 0.1295, 0.2224, 0.3714], ["O", "4e", 0, 0.6458, 0.25], ["O", "8f", 0.0266, 0.0948, 0.6014], ["O", "8f", 0.0724, 0.3795, 0.4528], ["O", "8f", 0.1476, 0.4453, 0.1727], ["O", "8f", 0.2068, 0.0394, 0.9422], ["O", "8f", 0.2495, 0.4336, 0.3703]]}}, "values": {"volume_Å3_per_atom": 16.36, "density_g_per_cm3": 5.78, "formation_energy_eV_per_atom": -1.791, "band_gap_eV": 3.33, "least_direct_gap_eV": 3.48, "magnetic_order_without_4f_moments": "none"}, "measured": ["Measured at an unlisted temperature: a = 12.688 Å, b = 5.236 Å, c = 16.292 Å and β = 106.05° (Ijjaali et al., Journal of Alloys and Compounds 354, 115, 2003; COD 1531569). The relaxed volume is 7.0% larger. In the measured cell, the relaxed fractional coordinates put every atom within 0.09 Å of its measured place."], "notes_on_the_results": {"notes": ["Relaxed Pr₂Te₄O₁₁: space group C2/c, 34 atoms in the primitive cell, 16.36 Å³ per atom, 5.78 g/cm³", "Neighbours: Pr has 8 O at 2.41 to 2.71 Å. Te1 has 4 O (3 at 1.86 to 2.03 and 1 at 2.43 Å) [TeO₃ trigonal pyramid]. Te2 has 3 O (2 at 1.90 and 1 at 1.91 Å) [TeO₃ trigonal pyramid]. O1 has 2 Te at 2.03 Å (141° apart). O2, O3 and O5 have 1 Te at 1.90 to 1.92 Å and 2 Pr at 2.42 to 2.71 Å. O4 has 1 Te at 1.86 Å and 1 Pr at 2.41 Å. O6 has 2 Te at 1.91 and 2.43 Å and 1 Pr at 2.55 Å. The shortest Pr–Pr distance is 3.91 Å.", "Formation energy: −1.791 eV per atom, from double hcp Pr (space group P6_3/mmc), trigonal Te (space group P3_121) and O₂ molecules.", "Holding 4f in the core can leave false steps in formation energy against La and Lu, which keep it in the valence. We haven't measured them in PBE. A frozen 4f shell overstates the lanthanides' contraction. In our r²SCAN tests against measured cells, insulators' volumes were typically 2% too large with Pr or Nd and 1 to 2% too small with Dy to Tm, against 0.5% too large with Y, La or Lu. Pr's filled 4f level can really lie above the anions' bands, and narrow the gap greatly. Pr₂O₃'s measured optical gap is 3.9 eV (quoted by Boust et al., arXiv:2110.00400), while in our test HSE06 gave 5.3 with that shell frozen.", "Magnetism: no moments survive from a start with parallel spins. Pr's 4f moment is left out, since its 4f electrons are held in the core.", "Band gap (PBE): 3.33 eV, indirect, from Γ to a point near k = (0, 0.59, 0). The least direct gap is 3.48 eV, at Γ. Here k is in the reciprocal axes of the conventional cell."]}, "run_times": {"this_calculation": ["The learned potential PET-OMat, first guess at the structure, which DFT may not use (34 atoms): 18 s on 4 vCPUs (AMD EPYC).", "VASP, PBE single point, 2 runs (34 atoms): 2.0 min (12 k-points, spin-polarised, light settings) and 5.0 min (48 k-points) on 32 vCPUs.", "The learned potential PET-OMat, finite-difference Hessian to precondition DFT's relaxation (34 atoms): 21 s on 4 vCPUs (AMD EPYC).", "VASP, PBE relaxation (34 atoms, 12 k-points, 3 steps): 2.6 min on 32 vCPUs (AMD EPYC).", "VASP, PBE single point with band energies (34 atoms, 25 k-points, bands at 77 k-points): 7.8 min on 32 vCPUs (AMD EPYC).", "Together these used 9.4 vCPU-hours."]}}